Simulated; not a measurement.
{"formula": "Ba3Pt2Au", "space_group": "Cmmm", "property": "orbital make-up of the electronic states", "method": {"name": "r²SCAN, with Löwdin's projections of the states", "program": "our DFT code", "known_error": "In our tests on 61 crystals, our DFT code and VASP agreed within 0.05 eV on a centre and 1 point on a share nine times in ten, but another choice of orbitals often changes a share by 10 to 60% of itself, and typically moves a centre by 0.1 eV, or by 0.3 for an early metal's d and 0.7 for a metal's p."}, "notes": ["Our DFT code projects the states on free atoms' orbitals, made orthogonal by Löwdin's method, and our own script averages over energy, so counts and shares are approximate.", "A shell's centre is the mean energy of the middle 80% of its filled states, over all its element's atoms, and its marks are the means around their 10% and 90% points. Its count includes its share of the bonds, so a formally empty shell has one too.", "Energies are from the Fermi level, and states are counted down to −12 eV, or −17 for Ba 5p. A shell may have gaps between its marks, so its centre is a mean and needn't be a level. Weight in a distant band can pull a mark far out, and the centre too.", "Densities of states are of both spins, and are converged to about 5%, except beside narrow peaks and in dips. Those at the Fermi level are averaged over about 0.1 eV, so beside a steep edge they take in its tail.", "The rest of the states lies in shells that aren't named, such as most elements' outer s, or in no orbital, as between the atoms. Most metals' empty p shells aren't projected on, so their neighbours' counts and shares take in part of that weight.", "The empty d shell of Ba is projected on for the shares, and not for the counts.", "The d shell of Ba is wide enough to take in part of the neighbours' states, so its weight at the Fermi level can be too high.", "These states are calculated without spin–orbit coupling, which would split Au 5d, Ba 5p and Pt 5d."], "structure": {"cell": {"a": 5.496, "b": 16.324, "c": 3.88}, "sites": [["Ba", "2a", 0, 0, 0], ["Ba", "4i", 0, 0.326, 0], ["Pt", "4j", 0, 0.1624, 0.5], ["Au", "2c", 0.5, 0, 0.5]], "relaxed_in": "r²SCAN", "starting_structure": "a calculated one from the Alexandria database"}, "values": {"filled_shells": {"Ba 5p": {"electrons_per_atom": 6.0, "centre_eV": -13.99, "lower_mark_eV": -14.4, "upper_mark_eV": -13.5}, "Pt 5d": {"electrons_per_atom": 9.5, "centre_eV": -2.52, "lower_mark_eV": -3.1, "upper_mark_eV": -2.0}, "Au 5d": {"electrons_per_atom": 9.8, "centre_eV": -4.7, "lower_mark_eV": -4.9, "upper_mark_eV": -4.3}}, "states_at_the_fermi_level_per_eV_per_atom": 0.34, "mean_states_per_eV_per_atom_in_ranges_from_the_fermi_level": {"−1.5 to 0 eV": 0.13, "−0.3 to 0 eV": 0.28, "0 to 0.3 eV": 0.43, "0 to 1.5 eV": 0.65}, "shares_at_the_fermi_level_percent": {"Ba 5d": 65, "Pt 5d": 7, "Au 5d": 1, "the rest": 26}, "states_at_the_fermi_level_per_eV_per_atom_of_its_element": {"Ba 5d": 0.44, "Pt 5d": 0.075, "Au 5d": 0.025}}, "ground_state": {"method": "r²SCAN", "program": "our DFT code", "energy_above_hull_meV_per_atom": 50, "magnetic_order": "none"}, "notes_on_the_results": {"notes": ["Within 1.5 eV of the Fermi level the density of states, per eV and atom and averaged over about 0.1 eV, is highest (0.76) at +1.10 eV. Within 1.5 eV of the Fermi level it is lowest (0.003) at −1.20 eV."]}, "run_times": {"this_property": ["Our DFT code, r²SCAN single point with density of states, 2 runs (6 atoms, 441 k-points, 2,873-point k-mesh for the density of states): 24 to 29 s each on 16 vCPUs (AMD EPYC).", "Of these, the runs added for the analysis of the shells (methods run: r²SCAN) used 7.7 vCPU-minutes.", "Of these, the runs added for the analysis of the Fermi level (methods run: r²SCAN) used 6.4 vCPU-minutes.", "A calculation may also rest on runs that weren't added for it."]}}